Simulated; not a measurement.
{"formula": "Ca(HF2)2", "space_group": "Fddd", "property": "orbital make-up of the electronic states", "method": {"name": "r²SCAN, with Löwdin's projections of the states", "program": "our DFT code", "known_error": "In our tests on 61 crystals, our DFT code and VASP agreed within 0.05 eV on a centre and 1 point on a share nine times in ten, but another choice of orbitals often changes a share by 10 to 60% of itself, and typically moves a centre by 0.1 eV, or by 0.3 for an early metal's d and 0.7 for a metal's p."}, "notes": ["Our DFT code projects the states on free atoms' orbitals, made orthogonal by Löwdin's method, and our own script averages over energy, so counts and shares are approximate.", "A shell's centre is the mean energy of the middle 80% of its filled states, over all its element's atoms, and its marks are the means around their 10% and 90% points. Its count includes its share of the bonds, so a formally empty shell has one too.", "What a shell has below the lowest energy that is counted, as in the 2s bands of N, O and F, is left out, so its count can be short.", "Energies are from the valence-band top, and states are counted down to −12 eV. A shell may have gaps between its marks, so its centre is a mean and needn't be a level. Weight in a distant band can pull a mark far out, and the centre too.", "The shares of the highest filled and the lowest empty state are means over any states that are degenerate with them. Those within 0.3 eV can differ, since a flatter band nearby can outweigh that state.", "The empty d shell of Ca is projected on for the shares, and not for the counts.", "The d shell of Ca is wide enough to take in part of the neighbours' states, so its weight in the filled states can be too high.", "The remaining notes are on the crystal's structure and ground state.", "The gap of a halide in r²SCAN is typically 25 to 35% too narrow, by our tests."], "caution": "Some of these results are doubtful; see the notes after them.", "structure": {"origin_choice": 2, "cell": {"a": 5.543, "b": 10.102, "c": 10.517}, "sites": [["Ca", "8a", 0.125, 0.125, 0.125], ["H", "16g", 0.125, 0.125, 0.5053], ["F", "32h", 0.0359, 0.3054, 0.9932]], "relaxed_in": "r²SCAN", "starting_structure": "a calculated one from the Materials Project"}, "values": {"filled_shells": {"H 1s": {"electrons_per_atom": 0.3, "centre_eV": -5.07, "lower_mark_eV": -5.4, "upper_mark_eV": -4.7}, "F 2p": {"electrons_per_atom": 5.7, "centre_eV": -1.28, "lower_mark_eV": -4.3, "upper_mark_eV": -0.3}}, "shares_within_0.3_eV_of_the_valence_band_top_percent": {"F 2p": 99}, "shares_within_0.3_eV_of_the_conduction_band_bottom_percent": {"H 1s": 13, "Ca 3d": 2, "F 2p": 2, "the rest": 84}, "shares_of_the_highest_filled_state_percent": {"F 2p": 100}, "shares_of_the_lowest_empty_state_percent": {"H 1s": 12, "Ca 3d": 1, "F 2p": 1, "the rest": 86}}, "ground_state": {"method": "r²SCAN", "program": "our DFT code", "energy_above_hull_meV_per_atom": 0, "magnetic_order": "none"}, "notes_on_the_results": {"notes": ["The rest of the states lies in shells that aren't named, such as most elements' outer s, or in no orbital, as between the atoms. At the conduction-band bottom it is so large that the named shells are a poor description. Most metals' empty p shells aren't projected on, so their neighbours' counts and shares take in part of that weight."]}, "run_times": {"this_property": ["Our DFT code, r²SCAN single point with density of states, 2 runs (14 atoms, 6×6×6 k-mesh, 13×13×13 k-mesh for the density of states): 10 to 17 s each on 16 vCPUs (AMD EPYC).", "Of these, the runs added for the analysis of the shells (methods run: r²SCAN) used 4.5 vCPU-minutes.", "Of these, the runs added for the analysis of the band edges (methods run: r²SCAN) used 2.7 vCPU-minutes.", "A calculation may also rest on runs that weren't added for it."]}}